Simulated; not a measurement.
{"formula": "C10H12N4OS", "space_group": "P-1", "property": "band gap under pressure", "method": {"name": "r²SCAN+rVV10, from cells of slightly less and more volume with the shape and atoms relaxed, at 0 K", "program": "dft", "known_error": "In our tests of r²SCAN on nine mostly stiff crystals without moments, the gap's dE/d ln V was on average 1.0 eV from the measured one and its dE/dP 7 meV per GPa, though a soft crystal's error per GPa can be many times that."}, "notes": ["Its molecules, chains or layers are only weakly bound to one another, so the modulus, and any slope per GPa, is rough.", "The remaining notes are on the crystal's structure and ground state.", "In a crystal of molecules, the gap in r²SCAN+rVV10 was typically 35 to 45% narrower than by G₀W₀ in our tests."], "values": {"gap_slope_with_pressure_meV_per_GPa": -162, "gap_slope_with_log_volume_eV": 2.11, "least_direct_gap_slope_with_log_volume_eV": 2.06, "hydrostatic_bulk_modulus_GPa": 13.0}, "structure": {"cell": {"a": 5.895, "b": 6.345, "c": 15.294, "alpha": 89.17, "beta": 83.79, "gamma": 65.69}, "sites": [["C", "2i", 0.0763, 0.1664, 0.1316], ["C", "2i", 0.073, 0.131, 0.8679], ["C", "2i", 0.1162, 0.9435, 0.1058], ["C", "2i", 0.1452, 0.6863, 0.8191], ["C", "2i", 0.1602, 0.7023, 0.3306], ["C", "2i", 0.1586, 0.0167, 0.5923], ["C", "2i", 0.2941, 0.9882, 0.819], ["C", "2i", 0.3508, 0.786, 0.051], ["C", "2i", 0.3326, 0.763, 0.7956], ["C", "2i", 0.4088, 0.5897, 0.2788], ["H", "2i", 0.0452, 0.3047, 0.8871], ["H", "2i", 0.093, 0.2221, 0.3272], ["H", "2i", 0.166, 0.5162, 0.7988], ["H", "2i", 0.2214, 0.2281, 0.1141], ["H", "2i", 0.2591, 0.0831, 0.4053], ["H", "2i", 0.3151, 0.7752, 0.9828], ["H", "2i", 0.3322, 0.2423, 0.5606], ["H", "2i", 0.4205, 0.6101, 0.0752], ["H", "2i", 0.4191, 0.6995, 0.2239], ["H", "2i", 0.4408, 0.0443, 0.7973], ["H", "2i", 0.4452, 0.426, 0.6794], ["H", "2i", 0.4992, 0.8468, 0.0505], ["O", "2i", 0.4395, 0.3696, 0.2488], ["N", "2i", 0.0059, 0.6096, 0.3573], ["N", "2i", 0.0688, 0.9282, 0.3584], ["N", "2i", 0.1904, 0.214, 0.5961], ["N", "2i", 0.2062, 0.0612, 0.3458], ["S", "2i", 0.3429, 0.7604, 0.5424]], "relaxed_in": "r²SCAN+rVV10", "starting_structure": "a measured one from the Crystallography Open Database"}, "ground_state": {"method": "r²SCAN+rVV10", "program": "dft", "energy_above_hull_meV_per_atom": 246, "band_gap_eV": 3.53, "magnetic_order": "none"}, "notes_on_the_results": {"notes": ["With 2% less and more volume (steps of 0.02 in ln V), and the shape and atoms relaxed, the pressure changes by +0.28 and −0.24 GPa, which is a bulk modulus of 13.0 GPa. Each 1% of volume changes a by 0.56%, b by 0.21% and c by 0.33%, and the angles too.", "The r²SCAN+rVV10 gap changes by −44 meV when squeezed and by +41 meV when stretched, so dE/d ln V is 2.11 eV and dE/dP is −161.9 meV per GPa.", "The least direct gap changes by −43 meV when squeezed and by +40 meV when stretched, so its dE/d ln V is 2.06 eV and its dE/dP is −158.3 meV per GPa."]}, "run_times": {"this_property": ["r²SCAN+rVV10 relaxation in a fixed cell, 11 runs (56 atoms, 96 k-points): from 38 s (1 step) to 4.5 min (10 steps) on 16 vCPUs (Intel Xeon), summing to 24 min.", "r²SCAN+rVV10 single point with band energies, 3 runs (56 atoms, 24 k-points): from 26 s (bands at 57 k-points) to 30 s (bands at 56 k-points) on 16 vCPUs (Intel Xeon), summing to 85 s.", "Together these used 6.9 vCPU-hours."]}}